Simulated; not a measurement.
{"formula": "C10H10FeN12O2", "space_group": "P2_1/c", "property": "electric field gradients and quadrupole couplings", "method": {"name": "r²SCAN+rVV10", "program": "dft", "known_error": "In our tests on 74 crystals, 83 quadrupole couplings of various elements lay typically 10% from the measured ones, and within 25% four times in five, though small ones can be far off."}, "notes": ["The gradients are for atoms at rest. Vzz is the tensor's principal value of largest size. A coupling is the size of eQVzz/h, for the isotope's tabulated quadrupole moment Q (Stone, IAEA, INDC(NDS)-0833, 2021). A site's number counts its element's sites in the structure's order.", "Our tests had no ²H, and no ¹⁴N in a molecule. Where water or a CH₃, NH₃ or NH₄ group turns, a measured coupling is an average, and can be far smaller."], "caution": "Some of these results are doubtful; see the notes after them.", "structure": {"cell": {"a": 6.119, "b": 10.773, "c": 10.415, "beta": 108.8}, "sites": [["Fe", "2a", 0, 0, 0], ["C", "4e", 0.0491, 0.2474, 0.57], ["C", "4e", 0.1162, 0.7027, 0.3729], ["C", "4e", 0.1251, 0.1254, 0.5828], ["C", "4e", 0.2742, 0.2101, 0.9382], ["C", "4e", 0.3486, 0.1671, 0.4523], ["O", "4e", 0.2401, 0.5254, 0.6782], ["N", "4e", 0.1243, 0.1678, -0.0025], ["N", "4e", 0.1813, 0.5846, 0.4012], ["N", "4e", 0.2228, 0.7466, 0.7928], ["N", "4e", 0.2758, 0.0841, 0.525], ["N", "4e", 0.334, 0.5629, 0.3362], ["N", "4e", 0.3574, 0.664, 0.2714], ["H", "4e", 0.0591, 0.0601, 0.6406], ["H", "4e", 0.2366, 0.6078, 0.7222], ["H", "4e", 0.3358, 0.1442, 0.8794], ["H", "4e", 0.396, 0.5121, 0.6744], ["H", "4e", 0.4697, 0.1354, 0.403]], "relaxed_in": "r²SCAN+rVV10", "starting_structure": "a measured one from the Crystallography Open Database"}, "values": {"sites": {"Fe": {"Vzz_1e21_V_per_m2": 6.9, "asymmetry": 0.56}, "C1": {"Vzz_1e21_V_per_m2": -2.06, "asymmetry": 0.76}, "C2": {"Vzz_1e21_V_per_m2": -1.37, "asymmetry": 0.57}, "C3": {"Vzz_1e21_V_per_m2": 3.07, "asymmetry": 0.51}, "C4": {"Vzz_1e21_V_per_m2": -2.81, "asymmetry": 0.95}, "C5": {"Vzz_1e21_V_per_m2": 3.46, "asymmetry": 0.71}, "O": {"Vzz_1e21_V_per_m2": -12.6, "asymmetry": 0.59, "isotope": "17O", "quadrupole_coupling_size_MHz": 7.83, "highest_NQR_line_MHz": 2.22}, "N1": {"Vzz_1e21_V_per_m2": -5.9, "asymmetry": 0.24, "Vzz_axis": "at 54° to its shortest bond (to C)", "isotope": "14N", "quadrupole_coupling_size_MHz": 2.92, "highest_NQR_line_MHz": 2.36}, "N2": {"Vzz_1e21_V_per_m2": -5.48, "asymmetry": 0.94, "Vzz_axis": "at 39° to its shortest bond (to C)", "isotope": "14N", "quadrupole_coupling_size_MHz": 2.71, "highest_NQR_line_MHz": 2.66}, "N3": {"Vzz_1e21_V_per_m2": -7.45, "asymmetry": 0.55, "Vzz_axis": "at 41° to its shortest bond (to C)", "isotope": "14N", "quadrupole_coupling_size_MHz": 3.68, "highest_NQR_line_MHz": 3.27}, "N4": {"Vzz_1e21_V_per_m2": -10.5, "asymmetry": 0.46, "Vzz_axis": "at 58° to its shortest bond (to C)", "isotope": "14N", "quadrupole_coupling_size_MHz": 5.18, "highest_NQR_line_MHz": 4.48}, "N5": {"Vzz_1e21_V_per_m2": -8.03, "asymmetry": 0.77, "Vzz_axis": "at 51° to its shortest bond (to N)", "isotope": "14N", "quadrupole_coupling_size_MHz": 3.97, "highest_NQR_line_MHz": 3.74}, "N6": {"Vzz_1e21_V_per_m2": -9.13, "asymmetry": 0.5, "Vzz_axis": "at 54° to its shortest bond (to N)", "isotope": "14N", "quadrupole_coupling_size_MHz": 4.51, "highest_NQR_line_MHz": 3.95}, "H1": {"Vzz_1e21_V_per_m2": 2.79, "asymmetry": 0.08, "isotope": "2H", "quadrupole_coupling_size_MHz": 0.193, "highest_NQR_line_MHz": 0.148}, "H2": {"Vzz_1e21_V_per_m2": 2.56, "asymmetry": 0.16, "isotope": "2H", "quadrupole_coupling_size_MHz": 0.177, "highest_NQR_line_MHz": 0.139}, "H3": {"Vzz_1e21_V_per_m2": 2.77, "asymmetry": 0.07, "isotope": "2H", "quadrupole_coupling_size_MHz": 0.192, "highest_NQR_line_MHz": 0.147}, "H4": {"Vzz_1e21_V_per_m2": 3.52, "asymmetry": 0.11, "isotope": "2H", "quadrupole_coupling_size_MHz": 0.243, "highest_NQR_line_MHz": 0.189}, "H5": {"Vzz_1e21_V_per_m2": 2.69, "asymmetry": 0.06, "isotope": "2H", "quadrupole_coupling_size_MHz": 0.186, "highest_NQR_line_MHz": 0.142}}}, "ground_state": {"method": "r²SCAN+rVV10", "program": "dft", "energy_above_hull_meV_per_atom": 255, "magnetic_order": "none"}, "notes_on_the_results": {"notes": ["By Löwdin's projections, N4's p orbital along the axis of Vzz holds 1.62 electrons, and the two across it 1.11 each on average; N5's p orbital along the axis of Vzz holds 1.45 electrons, and the two across it 1.09 each on average; N6's p orbital along the axis of Vzz holds 1.48 electrons, and the two across it 1.06 each on average. These counts move charge from anions to cations, so they compare only between sites with like neighbours, and to about 0.03 electron. In our tests such counts followed large changes of a gradient, but not always those of about 10%.", "Where the asymmetry is near 1, Vzz's sign and axis say little.", "The remaining notes are on the crystal's structure and ground state.", "Its volume ends 10% smaller and its cell's b ends 6% shorter than in the measured structure from which it began. The calculation leaves out thermal and zero-point expansion.", "In our tests on crystals of molecules, so narrow a gap in r²SCAN+rVV10 was typically 40 to 50% narrower than HSE06's."]}, "run_times": {"this_property": ["r²SCAN+rVV10 single point with electric field gradients (70 atoms, 60 k-points): 23 s on 16 vCPUs (Intel Xeon).", "r²SCAN+rVV10 single point (70 atoms, 60 k-points): 38 s on 16 vCPUs (Intel Xeon).", "Together these used 16 vCPU-minutes."]}}